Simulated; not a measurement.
{"formula": "LiTi2O4", "space_group": "Fd-3m", "property": "sound speeds, the Debye temperature, and rough estimates of the thermal conductivity", "method": {"name": "Christoffel's equation for sound, starting from the crystal as relaxed in revPBE", "program": "dft", "run_in": "revPBE", "by_quantity": ["Debye temperature, longitudinal speed of sound, transverse speed of sound: revPBE, from the elastic constants"], "in_general": "The elastic constants, from strained cells in the ground state's own method, give the speeds and the Debye temperature. Cahill's model gives the conductivity of a glass, and Slack's formula a rough one for the crystal, with no scattering calculated and the anharmonicity guessed from Poisson's ratio. In our test on 51 measured crystals, with r²SCAN's elastic constants, Slack's was typically off by a factor of 2.6, either way. The ground state's own program gives the stresses. Our own scripts fit the elastic constants to them, and apply the published formulas."}, "structure": {"origin_choice": 2, "cell": {"a": 8.505}, "sites": [["Li", "8a", 0.125, 0.125, 0.125], ["Ti", "16d", 0.5, 0.5, 0.5], ["O", "32e", 0.263, 0.263, 0.263]], "relaxed_in": "revPBE", "starting_structure": "a measured one from the Crystallography Open Database"}, "values": {"longitudinal_sound_speed_of_a_polycrystal_in_km/s": 7.71, "shear_sound_speed_of_a_polycrystal_in_km/s": 4.31, "Debye_mean_of_the_sound_speeds_in_km/s": 4.77, "highest_sound_speed_in_any_direction_in_km/s": 8.08, "lowest_sound_speed_in_any_direction_in_km/s": 3.68, "acoustic_impedance_of_a_polycrystal_in_MRayl": 27.8, "Debye_temperature_from_the_elastic_constants_in_K": 639, "least_lattice_thermal_conductivity_at_300_K_by_Cahill's_model_in_W/(m_K)": 1.4, "lattice_thermal_conductivity_at_300_K_by_Slack's_formula_in_W/(m_K)": null}, "notes_on_the_results": {"notes": ["Sound, from the elastic constants by the DFT code's revPBE: in a polycrystal 7.71 km/s lengthwise and 4.31 in shear, from a bulk modulus of 125 GPa, a shear modulus of 66.9 GPa and a density of 3.60 g/cm³. Its acoustic impedance is 27.8 MRayl.", "The three waves' speeds in km/s are 7.26, 4.79 and 4.79 along a. Over all directions they range from 3.68 to 8.08.", "Debye temperature: 639 K, from a mean speed of 4.77 km/s, which is over the single crystal's directions and weights the slowest waves most.", "Cahill's model gives 1.40 W/(m K) at 300 K for the conductivity that its lattice would have as a glass, which is roughly the least that it could have.", "In revPBE it is a metal, whose electrons carry and scatter heat, so Slack's estimate is left out."]}, "run_times": {"this_calculation": ["revPBE relaxation in a fixed cell for the elastic constants, 2 runs (14 atoms, 11×11×11 k-mesh, 5 steps): 36 to 45 s each on 16 vCPUs (AMD EPYC)."]}}